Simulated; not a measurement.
{"formula": "Cs3KMg2F9", "space_group": "P-3m1", "property": "orbital make-up of the electronic states", "method": {"name": "r²SCAN, with Löwdin's projections of the states", "program": "our DFT code", "known_error": "In our tests on 61 crystals, our DFT code and VASP agreed within 0.05 eV on a centre and 1 point on a share nine times in ten, but another choice of orbitals often changes a share by 10 to 60% of itself, and typically moves a centre by 0.1 eV, or by 0.3 for an early metal's d and 0.7 for a metal's p."}, "notes": ["Our DFT code projects the states on free atoms' orbitals, made orthogonal by Löwdin's method, and our own script averages over energy, so counts and shares are approximate.", "A shell's centre is the mean energy of the middle 80% of its filled states, over all its element's atoms, and its marks are the means around their 10% and 90% points. Its count includes its share of the bonds, so a formally empty shell has one too.", "What a shell has below the lowest energy that is counted, as in the 2s bands of N, O and F, is left out, so its count can be short.", "Energies are from the Fermi level, and states are counted down to −12 eV, or −17 for Cs 5p and K 3p. A shell may have gaps between its marks, so its centre is a mean and needn't be a level. Weight in a distant band can pull a mark far out, and the centre too.", "Densities of states are of both spins, and are converged to about 5%, except beside narrow peaks and in dips. Those at the Fermi level are averaged over about 0.1 eV, so beside a steep edge they take in its tail.", "The empty d shells of Cs and K aren't projected on, though those of Ca, Sr and Ba are. So the other atoms' figures take in part of that weight, and can read up to about a fifth higher than they would beside one of those three.", "The rest of the states lies in shells that aren't named, such as most elements' outer s, or in no orbital, as between the atoms. Most metals' empty p shells aren't projected on, so their neighbours' counts and shares take in part of that weight.", "These states are calculated without spin–orbit coupling, which would split Cs 5p.", "The remaining notes are on the crystal's structure and ground state.", "r²SCAN can give a metal moments that are too large, or that the real one lacks, and can choose the wrong order."], "caution": "The crystal's structure or ground state is in some doubt; see the notes after the results.", "values": {"filled_shells": {"Cs 5p": {"electrons_per_atom": 5.9, "centre_eV": -4.41, "lower_mark_eV": -4.8, "upper_mark_eV": -2.8}, "K 3p": {"electrons_per_atom": 6.0, "centre_eV": -9.52, "lower_mark_eV": -9.6, "upper_mark_eV": -9.4}, "F 2p": {"electrons_per_atom": 5.8, "centre_eV": -1.01, "lower_mark_eV": -2.3, "upper_mark_eV": -0.3}}, "states_at_the_fermi_level_per_eV_per_atom": 0.79, "mean_states_per_eV_per_atom_in_ranges_from_the_fermi_level": {"−1.5 to 0 eV": 1.83, "−0.3 to 0 eV": 1.17, "0 to 0.3 eV": 0.23, "0 to 1.5 eV": 0.046}, "shares_at_the_fermi_level_percent": {"F 2p": 96, "the rest": 4}, "states_at_the_fermi_level_per_eV_per_atom_of_its_element": {"F 2p": 1.26}}, "structure": {"cell": {"a": 6.146, "c": 7.771}, "sites": [["Cs", "1a", 0, 0, 0], ["Cs", "2d", "1/3", "2/3", 0.3412], ["K", "1b", 0, 0, 0.5], ["Mg", "2d", "1/3", "2/3", 0.8634], ["F", "3e", 0.5, 0, 0], ["F", "6i", 0.1865, 0.8135, 0.707]], "relaxed_in": "r²SCAN", "starting_structure": "a calculated one from the Alexandria database"}, "ground_state": {"method": "r²SCAN", "program": "our DFT code", "energy_above_hull_meV_per_atom": 51, "magnetic_order": "ferromagnetic", "kind_of_order_is_decided_in_this_method": false}, "notes_on_the_results": {"notes": ["Within 1.5 eV of the Fermi level the density of states, per eV and atom and averaged over about 0.1 eV, is highest (2.50) at −0.45 eV. It stays above half of that from −1.38 to −0.18 eV. Within 1.5 eV of the Fermi level it is lowest (0.000) at the upper end of that range.", "The remaining notes are on the crystal's structure and ground state.", "The magnetic order is undecided, since a rougher run with opposed spins, which are slight within the atomic spheres, ended near or below parallel spins and wasn't followed up.", "The ground state's Fermi level lies about 0.1 eV below a gap of about 7.9 eV, with 1 hole between them for every 15 atoms. The crystal's carriers and moments are those of holes in its anions' p bands. A functional without exact exchange spreads such holes too far, and so can a hybrid on the same symmetric structure. A real crystal would probably trap them, on single anions or in bonds between two, and not be a magnetic metal."]}, "run_times": {"this_property": ["Our DFT code, r²SCAN single point with density of states (15 atoms, 245 k-points, 1,521-point k-mesh for the density of states, spin-polarised): 71 s on 16 vCPUs (Intel Xeon)."]}}